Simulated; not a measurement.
{"formula": "Pd2Ga3", "space_group": "P-3m1", "property": "orbital make-up of the electronic states", "method": {"name": "r²SCAN, with Löwdin's projections of the states", "program": "our DFT code", "known_error": "In our tests on 61 crystals, our DFT code and VASP agreed within 0.05 eV on a centre and 1 point on a share nine times in ten, but another choice of orbitals often changes a share by 10 to 60% of itself, and typically moves a centre by 0.1 eV, or by 0.3 for an early metal's d and 0.7 for a metal's p."}, "notes": ["Our DFT code projects the states on free atoms' orbitals, made orthogonal by Löwdin's method, and our own script averages over energy, so counts and shares are approximate.", "A shell's centre is the mean energy of the middle 80% of its filled states, over all its element's atoms, and its marks are the means around their 10% and 90% points. Its count includes its share of the bonds, so a formally empty shell has one too.", "Energies are from the Fermi level, and states are counted down to −12 eV, or −17 for Ga 4s and Ga 4p. A shell may have gaps between its marks, so its centre is a mean and needn't be a level. Weight in a distant band can pull a mark far out, and the centre too.", "Densities of states are of both spins, and are converged to about 5%, except beside narrow peaks and in dips. Those at the Fermi level are averaged over about 0.1 eV, so beside a steep edge they take in its tail.", "The rest of the states lies in shells that aren't named, such as most elements' outer s, or in no orbital, as between the atoms. Most metals' empty p shells aren't projected on, so their neighbours' counts and shares take in part of that weight."], "values": {"filled_shells": {"Pd 4d": {"electrons_per_atom": 9.2, "centre_eV": -3.91, "lower_mark_eV": -5.9, "upper_mark_eV": -2.3}, "Ga 4s": {"electrons_per_atom": 1.1, "centre_eV": -6.92, "lower_mark_eV": -9.5, "upper_mark_eV": -1.6}, "Ga 4p": {"electrons_per_atom": 2.0, "centre_eV": -3.87, "lower_mark_eV": -8.2, "upper_mark_eV": -0.8}}, "states_at_the_fermi_level_per_eV_per_atom": 0.28, "mean_states_per_eV_per_atom_in_ranges_from_the_fermi_level": {"−1.5 to 0 eV": 0.36, "−0.3 to 0 eV": 0.25, "0 to 0.3 eV": 0.26, "0 to 1.5 eV": 0.24}, "shares_at_the_fermi_level_percent": {"Ga 4p": 45, "Ga 4s": 26, "Pd 4d": 25, "the rest": 5}, "states_at_the_fermi_level_per_eV_per_atom_of_its_element": {"Pd 4d": 0.17, "Ga 4s": 0.12, "Ga 4p": 0.2}}, "structure": {"cell": {"a": 4.254, "c": 5.174}, "sites": [["Pd", "2d", "1/3", "2/3", 0.1513], ["Ga", "1a", 0, 0, 0], ["Ga", "2d", "1/3", "2/3", 0.6387]], "relaxed_in": "r²SCAN", "starting_structure": "a calculated one from the Alexandria database"}, "ground_state": {"method": "r²SCAN", "program": "our DFT code", "energy_above_hull_meV_per_atom": 0, "magnetic_order": "none"}, "notes_on_the_results": {"notes": ["Within 1.5 eV of the Fermi level the density of states, per eV and atom and averaged over about 0.1 eV, is highest (0.48) at −1.20 eV. Within 1.5 eV of the Fermi level it is lowest (0.18) at +0.80 eV."]}, "run_times": {"this_property": ["Our DFT code, r²SCAN single point with density of states (5 atoms, 700 k-points, 4,212-point k-mesh for the density of states): 31 s on 4 vCPUs (AMD EPYC)."]}}